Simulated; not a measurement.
{"formula": "Pd4In3Ga", "space_group": "P4/mmm", "property": "relaxed structure and formation energy", "method": {"name": "r²SCAN", "program": "dft", "known_error": "On alloys and other crystals with few anions or none in our tests, it missed measured formation enthalpies by 0.05 eV per atom and volumes by 1.5% on average. Its competing phases and elements may have used any of our builds. Put on one zero, their energies agreed within 0.13 meV per atom in nine of ten, but about one magnetic run in fifty ended in another state."}, "notes": ["A learned potential took the relaxation's first steps, and DFT finished it. No distortion of lower symmetry was looked for, except any that an order of spins or orbitals brings, so the crystal may be unstable against one.", "The hull is built from a list of measured and predicted phases of these elements, in the same method. Most of those were relaxed by a learned potential and then loosely by DFT, which in a few left the potential's cell as it was.", "In our tests the cohesive energies of 22 transition metals missed by 0.4 eV per atom on average, and a compound carries its elements' errors in proportion.", "The states at the Fermi level are averaged over about 0.1 eV.", "A label such as Pd1 counts that element's sites, in the structure's order.", "The formation energy is relative to fcc Pd (ferromagnetic in r²SCAN, unlike the real metal; the moments lower that metal by about 10 meV per Pd atom), tetragonal In and α-Ga."], "values": {"formation_energy_eV_per_atom": -0.556, "energy_above_hull_meV_per_atom": 37, "cohesive_energy_eV_per_atom": 3.86, "band_gap_eV": 0.0, "states_at_fermi_level_per_eV_per_atom": 0.34, "unenhanced_sommerfeld_coefficient_mJ_per_K2_per_mol_of_atoms": 0.81, "density_g_per_cm3": 10.43, "volume_Å3_per_atom": 16.72, "magnetic_order": "none", "dimensions_of_bonding": 3, "is_polar": false, "nearest_neighbours_Å": {"Pd–Ga": 2.66, "Pd–In": 2.82}, "neighbours": {"Pd1": "8 In (4 at 2.82 and 4 at 2.83 Å) and 4 Pd at 3.17 Å", "Pd2": "4 Ga at 2.66 Å, 4 In at 2.86 Å and 5 Pd (1 at 2.87 and 4 at 3.17 Å)", "In1": "8 Pd at 2.82 Å and 4 In at 3.17 Å", "In2": "8 Pd (4 at 2.83 and 4 at 2.86 Å), 4 In at 3.17 Å and 1 Ga at 3.21 Å", "Ga": "8 Pd at 2.66 Å, 4 Ga at 3.17 Å and 2 In at 3.21 Å"}, "lowest_mixture_of_other_formulas": [{"formula": "Pd13In9", "space_group": "P-3m1", "share_of_atoms": 0.393, "formation_energy_eV_per_atom": -0.588, "structure_is_by_analogy": true}, {"formula": "Pd2In3", "space_group": "P-3m1", "share_of_atoms": 0.357, "formation_energy_eV_per_atom": -0.556, "structure_is_from": "the Materials Project"}, {"formula": "PdGa", "space_group": "P2_13", "share_of_atoms": 0.25, "formation_energy_eV_per_atom": -0.656, "structure_is_from": "the Materials Project"}], "energy_above_that_mixture_meV_per_atom": 37}, "structure": {"cell": {"a": 3.174, "c": 13.274}, "sites": [["Pd", "2g", 0, 0, 0.1285], ["Pd", "2g", 0, 0, 0.3918], ["In", "1c", 0.5, 0.5, 0], ["In", "2h", 0.5, 0.5, 0.2584], ["Ga", "1d", 0.5, 0.5, 0.5]], "relaxed_in": "r²SCAN", "before_relaxation": {"source": "a calculated one from the Alexandria database", "space_group": "P4/mmm", "cell": {"a": 3.221, "c": 13.295}, "sites": [["Pd", "2g", 0, 0, 0.1289], ["Pd", "2g", 0, 0, 0.3905], ["In", "1c", 0.5, 0.5, 0], ["In", "2h", 0.5, 0.5, 0.2583], ["Ga", "1d", 0.5, 0.5, 0.5]]}}, "notes_on_the_results": {"notes": ["Another structure of this formula, one from OQMD in space group R3, lies 17 meV per atom below the crystal. That structure has a formation energy of −0.573 eV per atom and 17.1 Å³ per atom, and is listed with 8 atoms in its primitive cell. On its own mesh of k-points, that structure's gap is zero in r²SCAN.", "No lower state came from starting with parallel spins."]}, "run_times": {"relaxation_and_ground_state": ["The learned potential PET-MAD, first guess at the structure, which DFT may not use (8 atoms): 11 s on 4 vCPUs (AMD EPYC).", "r²SCAN single point, 5 runs (8 atoms): from 7 s (256 k-points, spin-polarised, light settings) to 19 s (676 k-points) on 4 vCPUs, summing to 60 s.", "r²SCAN relaxation (8 atoms, 288 k-points, 5 steps): 15 s on 4 vCPUs (Intel Xeon).", "r²SCAN relaxation (8 atoms, 676 k-points, 9 steps): 25 s on 16 vCPUs (Intel Xeon).", "r²SCAN single point with band energies (8 atoms, 324 k-points, bands at 175 k-points): 24 s on 4 vCPUs (Intel Xeon).", "Together these used 14 vCPU-minutes."]}}